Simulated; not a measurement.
{"material": "Au on AlSb(110)", "family": "semiconductors under one contact", "design": {"semiconductor": "AlSb", "face": "(110)", "contact": "Au"}, "name": "Au on AlSb(110)", "semiconductor": "AlSb", "semiconductor_face": "(110)", "contact": "Au", "contact_structure": "fcc", "contact_space_group": "Fm-3m", "spin": "none, so any magnetic order is left out", "terminating_element": null, "segregated_element": null, "method": "Periodic cells of alternating semiconductor and contact, each with two interfaces and its own orientation of the contact, which takes the strain. The learned potential PET-MAD chose each cell's endings and arrangement. Our DFT code then relaxed all but the semiconductor's middle in r²SCAN (PAW, 480 eV). A barrier joins r²SCAN's Fermi level to the bulk's HSE06 band edges through the electrostatic potential in that middle, with spin–orbit coupling in the valence edge. It and the interface energy are means of the cell's two interfaces. The interface energy is against the bulk semiconductor and the strained contact, whose strain energy is the learned potential's, at the chemical potentials given, which are in the middle of any range that is left free, and against the pure element for any added atoms. That with no reservoir has each cell at the potentials that favour it least, of those that the two crystals allow. A relaxation has settled once its forces are under 0.12 eV/Å and the next step promises under 0.03 eV, or once they are under 0.35 eV/Å and two steps have gained under 0.03 eV.", "check_against_measurements": {"summary": "The calculated electron barriers were compared with 84 published values, for cleanly laid metals and a few silicides on 16 semiconductors, and their difference between two semiconductors under one contact was 0.42 eV off (root mean square), or 0.38 eV without two partly finished cases. Diamond, SiC, GaN and ZnO were then set aside, as their barriers had been 0.6 to 1.2 eV off in separate checks of changing the contact, and on the other eleven it was 0.30 eV off, against 0.58 eV for predicting none, with barriers that were 0.16 eV too low on average, and nearly 0.4 eV on ZnS, ZnTe and CdTe. The difference between two contacts on one III–V crystal was worse than predicting none, and so was that between two nitrides or other such compounds on Si or Ge. On Ge, counting a later comparison, six of the seven contacts that were calculated under 0.35 eV measure 0.49 to 0.60. The ordered alloys, InAs, GaSb, AlSb, AlP, BP, BAs, BeTe, CdSe, the polar faces of CdS, compound contacts on any of these but Si and Ge, hole barriers, interface energies and the effect of changing the face are unchecked.", "properties": {"electron barrier": {"bar": "missed, with an error in a change of 0.42 eV, against a bar of 0.40 and 1.50 for predicting no change, once two partly finished cases are counted", "least_change_taken_as_resolved": "0.45 eV"}}, "failed": {"a barrier's change between two contacts on one III–V crystal": "an error in a change of 0.22 eV, against a bar of 0.40 and 0.17 for predicting no change", "a barrier's change between two nitrides or other such compounds on Si or Ge": "an error in a change of 0.36 eV, against a bar of 0.40 and 0.26 for predicting no change"}}, "notes": ["every interface is clean and at 0 K; the search lets the outer 3 to 4 Å of each crystal mix, which for a reactive metal can take up most or all of the contact, as that may be only 11 Å thick", "the search is short and can miss the lowest arrangement, and the barriers have no image lowering or band bending", "the k-mesh is shifted to leave out the zone's centre, so states at a band's very edge aren't sampled; a negative barrier means that the Fermi level lies in the band, and its size is rough", "VASP supplied the band edges' small steps from the k-mesh to the true extrema, and the spin–orbit shift"], "caution": "Some of these results are doubtful; see the notes after them.", "electron_barrier_eV": 1.04, "hole_barrier_eV": 0.53, "hse06_band_gap_eV": 1.57, "interface_energy_J_per_m2": -0.1, "interface_energy_with_no_reservoir_J_per_m2": 0.11, "values_are": "means over the cells", "cells_without_a_result": 0, "barrier_standard_error_eV": 0.07, "barrier_standard_error_is": "from the 0.14 eV by which such a contact's cells usually scatter", "chemical_potentials_against_the_elements_eV": {"Al": -0.27, "Sb": -0.27, "Au": 0.0}, "cells": [{"contact_face": "(100)", "contact_strains_percent": [6.0, -0.1], "area_angstrom2": 54.0, "formula": "Al30Au42Sb23", "electron_barrier_eV": 0.91, "hole_barrier_eV": 0.66, "interface_energy_J_per_m2": -0.08, "rough_electron_barriers_at_the_semiconductors_upper_and_lower_faces_from_the_field_in_its_middle_eV": [0.81, 1.0], "depth_of_the_deepest_atom_whose_bonding_differs_from_the_bulks_angstrom": 4.5, "k_mesh": [4, 4, 1], "largest_force_eV_per_angstrom": 0.066, "relaxation_settled": true, "thickest_mixed_layer_angstrom": 5.0, "contact_atoms": 42, "contact_atoms_over_3.6_angstrom_from_the_semiconductors": 15, "structure_from_the_learned_potential": {"lattice_angstrom": [[0.0, 6.18, 0.0], [-8.74, 0.0, 0.0], [0.219, -2.861, 40.711]], "species": ["Au", "Au", "Au", "Au", "Au", "Au", "Al", "Al", "Al", "Al", "Au", "Au", "Au", "Au", "Au", "Au", "Al", "Al", "Sb", "Sb", "Sb", "Al", "Sb", "Al", "Sb", "Al", "Al", "Sb", "Al", "Al", "Sb", "Sb", "Al", "Al", "Sb", "Sb", "Al", "Al", "Sb", "Sb", "Al", "Al", "Sb", "Sb", "Al", "Al", "Sb", "Sb", "Al", "Al", "Sb", "Sb", "Al", "Al", "Sb", "Sb", "Au", "Sb", "Sb", "Al", "Al", "Au", "Au", "Sb", "Au", "Au", "Au", "Al", "Al", "Al", "Al", "Au", "Au", "Au", "Au", "Au", "Au", "Au", "Au", "Au", "Au", "Au", "Au", "Au", "Au", "Au", "Au", "Au", "Au", "Au", "Au", "Au", "Au", "Au", "Au"], "cartesian_positions_angstrom": [[-1.494, 0.698, -17.318], [-7.304, 0.86, -17.1], [-1.572, 3.899, -17.081], [-7.42, 3.916, -17.038], [-4.449, 4.056, -17.055], [-4.428, 0.802, -17.078], [-5.792, 2.421, -15.579], [-0.149, 2.299, -15.542], [-2.769, 5.53, -15.434], [-6.143, 5.612, -15.304], [-2.64, 1.984, -15.105], [-8.757, 5.937, -14.902], [-4.493, 4.144, -14.071], [-7.454, 3.621, -13.9], [-4.758, 0.977, -13.598], [-1.63, 4.105, -13.436], [-0.246, 6.011, -12.297], [-3.435, 5.47, -12.137], [-6.904, 1.652, -12.136], [-2.205, 1.732, -12.012], [-0.025, 4.686, -9.889], [-6.602, 3.102, -9.887], [-4.379, 4.61, -9.8], [-2.196, 3.094, -9.691], [-6.554, 1.574, -7.675], [-8.702, 6.163, -7.661], [-4.386, 6.199, -7.643], [-2.161, 1.485, -7.593], [-2.185, 3.09, -5.463], [-6.555, 3.09, -5.463], [-4.37, 4.635, -5.463], [0.0, 4.635, -5.463], [0.0, 0.0, -3.278], [-4.37, 0.0, -3.278], [-2.185, 1.545, -3.278], [-6.555, 1.545, -3.278], [-6.555, 3.09, -1.092], [-2.185, 3.09, -1.092], [0.0, 4.635, -1.092], [-4.37, 4.635, -1.092], [-4.37, 0.0, 1.092], [0.0, 0.0, 1.092], [-6.555, 1.545, 1.092], [-2.185, 1.545, 1.092], [-2.185, 3.09, 3.278], [-6.555, 3.09, 3.278], [-4.37, 4.635, 3.278], [0.0, 4.635, 3.278], [0.0, 0.0, 5.463], [-4.37, 0.0, 5.463], [-2.185, 1.545, 5.463], [-6.555, 1.545, 5.463], [-2.236, 3.189, 7.519], [-6.606, 3.204, 7.506], [-4.432, 4.786, 7.77], [-0.048, 4.701, 7.806], [-4.05, 2.2, 9.182], [-1.368, 1.432, 9.508], [-6.701, 1.805, 9.786], [-4.267, 6.076, 10.206], [-8.649, 4.869, 10.686], [-6.478, 5.992, 11.512], [-2.067, 5.951, 11.524], [-1.876, 2.996, 11.851], [-7.041, 3.266, 11.998], [-4.27, 4.386, 12.382], [-8.622, 5.972, 13.401], [-8.638, 2.471, 13.841], [-5.559, 2.614, 13.933], [-5.826, 5.723, 14.014], [-2.552, 5.736, 14.018], [-4.164, 1.074, 15.348], [-4.138, 4.15, 15.417], [-7.166, 4.096, 15.489], [-1.254, 4.05, 15.46], [-7.144, 1.078, 15.588], [-1.305, 1.135, 15.588], [-5.646, 2.603, 17.538], [-2.783, 2.608, 17.537], [-8.574, 2.614, 17.624], [-5.671, 5.663, 17.542], [-2.76, 5.672, 17.502], [-8.573, 5.656, 17.582], [-4.226, 1.029, 19.523], [-1.313, 1.024, 19.522], [-7.112, 1.04, 19.557], [-4.215, 4.148, 19.534], [-1.312, 4.142, 19.568], [-7.113, 4.142, 19.587], [-2.786, 5.697, 21.556], [-8.582, 5.698, 21.544], [-5.652, 5.711, 21.581], [-2.788, 2.547, 21.479], [-8.558, 2.543, 21.535], [-5.681, 2.594, 21.551]]}, "structure_relaxed_in_r2scan": {"lattice_angstrom": [[0.0, 6.18, 0.0], [-8.74, 0.0, 0.0], [0.216, -2.844, 40.682]], "species": ["Au", "Au", "Au", "Au", "Au", "Au", "Al", "Al", "Al", "Al", "Au", "Au", "Au", "Au", "Au", "Au", "Al", "Al", "Sb", "Sb", "Sb", "Al", "Sb", "Al", "Sb", "Al", "Al", "Sb", "Al", "Al", "Sb", "Sb", "Al", "Al", "Sb", "Sb", "Al", "Al", "Sb", "Sb", "Al", "Al", "Sb", "Sb", "Al", "Al", "Sb", "Sb", "Al", "Al", "Sb", "Sb", "Al", "Al", "Sb", "Sb", "Au", "Sb", "Sb", "Al", "Al", "Au", "Au", "Sb", "Au", "Au", "Au", "Al", "Al", "Al", "Al", "Au", "Au", "Au", "Au", "Au", "Au", "Au", "Au", "Au", "Au", "Au", "Au", "Au", "Au", "Au", "Au", "Au", "Au", "Au", "Au", "Au", "Au", "Au", "Au"], "cartesian_positions_angstrom": [[-1.487, 0.68, -17.286], [-7.272, 0.847, -17.117], [-1.565, 3.859, -17.038], [-7.398, 3.949, -17.089], [-4.442, 4.018, -17.039], [-4.41, 0.834, -17.014], [-5.854, 2.446, -15.537], [-0.057, 2.371, -15.517], [-2.809, 5.485, -15.437], [-6.129, 5.61, -15.288], [-2.459, 1.839, -14.931], [-8.729, 6.007, -14.889], [-4.509, 4.115, -14.052], [-7.453, 3.734, -13.828], [-4.758, 1.026, -13.579], [-1.661, 4.141, -13.438], [-0.264, 5.969, -12.29], [-3.446, 5.445, -12.147], [-6.955, 1.658, -12.168], [-2.218, 1.717, -12.051], [-0.02, 4.679, -9.874], [-6.605, 3.084, -9.903], [-4.397, 4.614, -9.803], [-2.208, 3.11, -9.72], [-6.564, 1.571, -7.673], [-8.715, 6.166, -7.658], [-4.385, 6.2, -7.644], [-2.168, 1.503, -7.612], [-2.185, 3.09, -5.463], [-6.555, 3.09, -5.463], [-4.37, 4.635, -5.463], [0.0, 4.635, -5.463], [0.0, 0.0, -3.278], [-4.37, 0.0, -3.278], [-2.185, 1.545, -3.278], [-6.555, 1.545, -3.278], [-6.555, 3.09, -1.092], [-2.185, 3.09, -1.092], [0.0, 4.635, -1.092], [-4.37, 4.635, -1.092], [-4.37, 0.0, 1.092], [0.0, 0.0, 1.092], [-6.555, 1.545, 1.092], [-2.185, 1.545, 1.092], [-2.185, 3.09, 3.278], [-6.555, 3.09, 3.278], [-4.37, 4.635, 3.278], [0.0, 4.635, 3.278], [0.0, 0.0, 5.463], [-4.37, 0.0, 5.463], [-2.185, 1.545, 5.463], [-6.555, 1.545, 5.463], [-2.209, 3.18, 7.561], [-6.516, 3.212, 7.519], [-4.377, 4.826, 7.791], [0.01, 4.698, 7.841], [-4.279, 2.197, 9.058], [-1.526, 1.429, 9.566], [-7.03, 1.514, 9.532], [-4.278, 6.134, 10.218], [-8.558, 4.71, 10.828], [-6.439, 6.033, 11.578], [-2.055, 5.801, 11.449], [-1.882, 3.015, 11.903], [-6.915, 2.966, 11.799], [-4.285, 4.356, 12.443], [-8.658, 6.233, 13.285], [-8.538, 2.681, 13.793], [-5.628, 2.684, 13.942], [-5.865, 5.71, 14.022], [-2.549, 5.769, 13.964], [-4.192, 1.106, 15.325], [-4.132, 4.2, 15.461], [-7.148, 4.145, 15.585], [-1.254, 4.12, 15.457], [-7.147, 1.094, 15.586], [-1.299, 1.206, 15.514], [-5.631, 2.601, 17.553], [-2.782, 2.613, 17.52], [-8.586, 2.61, 17.636], [-5.678, 5.682, 17.584], [-2.764, 5.725, 17.492], [-8.591, 5.698, 17.57], [-4.214, 1.044, 19.526], [-1.32, 1.028, 19.523], [-7.114, 1.039, 19.554], [-4.199, 4.164, 19.531], [-1.311, 4.16, 19.549], [-7.129, 4.16, 19.577], [-2.784, 5.693, 21.571], [-8.586, 5.709, 21.548], [-5.63, 5.722, 21.556], [-2.787, 2.556, 21.498], [-8.565, 2.543, 21.526], [-5.666, 2.615, 21.516]]}}, {"contact_face": "(110)", "contact_strains_percent": [6.0, 6.0], "area_angstrom2": 54.0, "formula": "Al27Au36Sb20", "electron_barrier_eV": 1.03, "hole_barrier_eV": 0.54, "interface_energy_J_per_m2": -0.29, "rough_electron_barriers_at_the_semiconductors_upper_and_lower_faces_from_the_field_in_its_middle_eV": [1.13, 0.93], "depth_of_the_deepest_atom_whose_bonding_differs_from_the_bulks_angstrom": 6.6, "k_mesh": [4, 4, 1], "largest_force_eV_per_angstrom": 0.073, "relaxation_settled": true, "thickest_mixed_layer_angstrom": 8.0, "contact_atoms": 36, "contact_atoms_over_3.6_angstrom_from_the_semiconductors": 3, "structure_from_the_learned_potential": {"lattice_angstrom": [[4.37, 6.18, 0.0], [-4.37, 6.18, 0.0], [0.32, 1.714, 35.515]], "species": ["Al", "Au", "Au", "Al", "Al", "Al", "Au", "Au", "Au", "Au", "Al", "Au", "Au", "Au", "Al", "Sb", "Sb", "Au", "Au", "Au", "Al", "Sb", "Al", "Sb", "Al", "Al", "Sb", "Sb", "Al", "Al", "Sb", "Sb", "Al", "Al", "Sb", "Sb", "Al", "Al", "Sb", "Sb", "Al", "Al", "Sb", "Sb", "Al", "Al", "Sb", "Sb", "Al", "Al", "Sb", "Sb", "Sb", "Sb", "Au", "Au", "Al", "Au", "Au", "Au", "Au", "Al", "Au", "Au", "Al", "Al", "Al", "Au", "Au", "Au", "Au", "Au", "Au", "Au", "Au", "Au", "Au", "Au", "Au", "Au", "Au", "Au", "Au"], "cartesian_positions_angstrom": [[1.852, 9.347, -15.811], [1.521, 5.228, -14.821], [-2.622, 8.388, -14.204], [-0.612, 6.71, -14.338], [3.724, 7.148, -14.32], [-0.635, 10.023, -14.206], [-2.97, 5.472, -14.238], [-0.693, 3.756, -14.014], [1.42, 8.071, -13.554], [2.598, 5.704, -12.312], [-2.075, 4.284, -11.936], [-0.089, 2.19, -11.768], [-1.747, 6.866, -11.812], [-0.204, 9.451, -11.646], [0.751, 7.053, -11.05], [0.208, 12.058, -10.467], [1.874, 3.194, -10.12], [-0.235, 4.952, -10.094], [2.076, 8.881, -9.911], [-2.175, 4.544, -7.832], [-0.058, 6.049, -7.828], [-2.122, 7.833, -7.672], [-4.251, 6.19, -7.7], [2.164, 7.55, -7.579], [-2.185, 9.27, -5.463], [-2.185, 3.09, -5.463], [0.0, 10.816, -5.463], [0.0, 4.635, -5.463], [0.0, 0.0, -3.278], [0.0, 6.18, -3.278], [-2.185, 7.725, -3.278], [2.185, 7.725, -3.278], [-2.185, 9.27, -1.092], [-2.185, 3.09, -1.092], [0.0, 10.816, -1.092], [0.0, 4.635, -1.092], [0.0, 0.0, 1.092], [0.0, 6.18, 1.092], [-2.185, 7.725, 1.092], [2.185, 7.725, 1.092], [2.185, 3.09, 3.278], [-2.185, 3.09, 3.278], [0.0, 10.816, 3.278], [0.0, 4.635, 3.278], [0.0, 0.0, 5.463], [0.0, 6.18, 5.463], [-2.185, 7.725, 5.463], [2.185, 7.725, 5.463], [2.212, 3.18, 7.564], [2.115, 9.255, 7.653], [0.006, 10.903, 7.666], [-0.03, 4.589, 7.654], [-1.922, 7.793, 9.784], [1.804, 7.866, 10.007], [-1.24, 5.099, 10.137], [1.519, 4.532, 10.225], [-3.749, 5.55, 10.211], [-0.058, 1.751, 10.912], [-0.224, 9.566, 11.227], [0.425, 6.36, 12.119], [-1.934, 3.384, 12.344], [2.286, 4.587, 12.673], [-2.106, 8.034, 12.649], [0.298, 11.848, 12.896], [-0.326, 1.847, 13.673], [-0.676, 4.971, 13.914], [0.247, 8.274, 13.8], [2.129, 6.399, 14.529], [1.269, 3.502, 14.826], [1.491, 10.156, 14.974], [-2.162, 6.796, 15.058], [-0.923, 10.71, 16.341], [-0.395, 1.438, 16.234], [-0.3, 5.134, 16.47], [0.175, 8.005, 16.305], [1.918, 6.197, 17.904], [2.219, 9.121, 17.888], [-2.944, 5.647, 17.463], [1.958, 2.417, 17.52], [-0.59, 7.043, 18.983], [-0.335, 10.133, 19.177], [-0.146, 1.097, 19.165], [0.264, 4.053, 19.009]]}, "structure_relaxed_in_r2scan": {"lattice_angstrom": [[4.37, 6.18, 0.0], [-4.37, 6.18, 0.0], [0.359, 1.716, 35.513]], "species": ["Al", "Au", "Au", "Al", "Al", "Al", "Au", "Au", "Au", "Au", "Al", "Au", "Au", "Au", "Al", "Sb", "Sb", "Au", "Au", "Au", "Al", "Sb", "Al", "Sb", "Al", "Al", "Sb", "Sb", "Al", "Al", "Sb", "Sb", "Al", "Al", "Sb", "Sb", "Al", "Al", "Sb", "Sb", "Al", "Al", "Sb", "Sb", "Al", "Al", "Sb", "Sb", "Al", "Al", "Sb", "Sb", "Sb", "Sb", "Au", "Au", "Al", "Au", "Au", "Au", "Au", "Al", "Au", "Au", "Al", "Al", "Al", "Au", "Au", "Au", "Au", "Au", "Au", "Au", "Au", "Au", "Au", "Au", "Au", "Au", "Au", "Au", "Au"], "cartesian_positions_angstrom": [[1.863, 9.302, -15.863], [1.521, 5.294, -14.789], [-2.626, 8.442, -14.305], [-0.592, 6.784, -14.348], [3.741, 7.186, -14.309], [-0.6, 10.019, -14.216], [-2.936, 5.513, -14.302], [-0.701, 3.754, -14.037], [1.425, 8.131, -13.553], [2.658, 5.753, -12.327], [-2.092, 4.258, -11.925], [-0.0, 2.274, -11.736], [-1.754, 6.854, -11.888], [-0.219, 9.427, -11.63], [0.748, 7.004, -11.047], [0.238, 12.036, -10.49], [1.912, 3.262, -9.995], [-0.284, 4.956, -10.037], [2.083, 8.812, -9.915], [-2.206, 4.486, -7.874], [-0.087, 6.066, -7.796], [-2.152, 7.81, -7.641], [-4.256, 6.171, -7.721], [2.161, 7.515, -7.553], [-2.185, 9.27, -5.463], [-2.185, 3.09, -5.463], [0.0, 10.816, -5.463], [0.0, 4.635, -5.463], [0.0, 0.0, -3.278], [0.0, 6.18, -3.278], [-2.185, 7.725, -3.278], [2.185, 7.725, -3.278], [-2.185, 9.27, -1.092], [-2.185, 3.09, -1.092], [0.0, 10.816, -1.092], [0.0, 4.635, -1.092], [0.0, 0.0, 1.092], [0.0, 6.18, 1.092], [-2.185, 7.725, 1.092], [2.185, 7.725, 1.092], [2.185, 3.09, 3.278], [-2.185, 3.09, 3.278], [0.0, 10.816, 3.278], [0.0, 4.635, 3.278], [0.0, 0.0, 5.463], [0.0, 6.18, 5.463], [-2.185, 7.725, 5.463], [2.185, 7.725, 5.463], [2.198, 3.127, 7.578], [2.143, 9.263, 7.633], [-0.003, 10.866, 7.645], [-0.007, 4.568, 7.636], [-1.996, 7.792, 9.83], [1.781, 7.972, 10.012], [-1.238, 5.142, 10.111], [1.544, 4.631, 10.252], [-3.783, 5.536, 10.182], [-0.109, 1.683, 10.952], [-0.23, 9.625, 11.319], [0.365, 6.38, 12.165], [-1.932, 3.411, 12.347], [2.299, 4.653, 12.74], [-2.157, 8.097, 12.648], [0.344, 11.9, 12.955], [-0.379, 1.88, 13.697], [-0.681, 4.942, 13.941], [0.127, 8.289, 13.872], [2.068, 6.491, 14.561], [1.258, 3.494, 14.841], [1.435, 10.166, 14.966], [-2.103, 6.804, 15.038], [-0.94, 10.745, 16.328], [-0.367, 1.399, 16.242], [-0.256, 5.167, 16.487], [0.194, 8.015, 16.369], [1.941, 6.214, 17.953], [2.254, 9.13, 17.863], [-2.916, 5.651, 17.443], [2.01, 2.387, 17.499], [-0.548, 7.051, 19.015], [-0.326, 10.175, 19.11], [-0.102, 1.097, 19.155], [0.308, 4.022, 18.971]]}}, {"contact_face": "(110)", "contact_strains_percent": [-0.1, -0.1], "area_angstrom2": 108.0, "formula": "Al55Au82Sb49", "electron_barrier_eV": 1.09, "hole_barrier_eV": 0.48, "interface_energy_J_per_m2": 0.04, "rough_electron_barriers_at_the_semiconductors_upper_and_lower_faces_from_the_field_in_its_middle_eV": [1.15, 1.03], "k_mesh": [4, 2, 1], "largest_force_eV_per_angstrom": 0.051, "relaxation_settled": true, "thickest_mixed_layer_angstrom": 6.8, "contact_atoms": 82, "contact_atoms_over_3.6_angstrom_from_the_semiconductors": 12, "structure_from_the_learned_potential": {"lattice_angstrom": [[8.74, 0.0, 0.0], [0.0, 12.361, 0.0], [-3.568, 5.233, 40.82]], "species": ["Au", "Au", "Au", "Au", "Au", "Au", "Au", "Au", "Sb", "Al", "Au", "Al", "Al", "Al", "Au", "Au", "Au", "Au", "Au", "Al", "Au", "Al", "Au", "Au", "Au", "Au", "Au", "Au", "Au", "Sb", "Sb", "Au", "Al", "Al", "Au", "Au", "Au", "Au", "Sb", "Al", "Au", "Sb", "Sb", "Sb", "Sb", "Al", "Al", "Al", "Sb", "Al", "Sb", "Sb", "Sb", "Al", "Sb", "Sb", "Al", "Sb", "Al", "Al", "Al", "Al", "Al", "Al", "Sb", "Sb", "Sb", "Sb", "Al", "Al", "Al", "Al", "Sb", "Sb", "Sb", "Sb", "Al", "Al", "Al", "Al", "Sb", "Sb", "Sb", "Sb", "Al", "Al", "Al", "Al", "Sb", "Sb", "Sb", "Sb", "Al", "Al", "Al", "Al", "Sb", "Sb", "Sb", "Sb", "Al", "Al", "Al", "Al", "Sb", "Sb", "Sb", "Sb", "Al", "Al", "Al", "Sb", "Sb", "Al", "Sb", "Sb", "Au", "Al", "Sb", "Sb", "Sb", "Sb", "Au", "Al", "Au", "Au", "Al", "Sb", "Sb", "Au", "Au", "Au", "Al", "Au", "Au", "Au", "Au", "Al", "Al", "Au", "Au", "Al", "Au", "Au", "Au", "Au", "Au", "Au", "Al", "Al", "Au", "Au", "Au", "Au", "Au", "Au", "Au", "Au", "Al", "Au", "Au", "Au", "Au", "Au", "Au", "Au", "Au", "Au", "Au", "Au", "Au", "Au", "Au", "Au", "Au", "Au", "Au", "Au", "Au", "Au", "Au", "Au", "Au", "Au", "Au", "Au"], "cartesian_positions_angstrom": [[1.266, 11.0, -18.918], [6.273, 9.655, -18.798], [4.328, 2.994, -18.659], [5.336, 0.167, -18.693], [7.3, 7.058, -18.601], [0.223, 1.607, -18.574], [3.145, 5.686, -18.268], [0.081, 4.65, -18.162], [1.184, 8.222, -18.158], [6.772, 3.104, -17.984], [3.914, 8.73, -17.608], [7.775, 11.357, -17.628], [2.09, 3.065, -17.43], [3.328, 11.26, -17.508], [5.612, 5.322, -16.973], [3.865, 1.217, -16.491], [7.095, 1.099, -16.361], [1.099, -0.053, -16.374], [7.572, 9.09, -16.296], [8.001, 6.336, -16.194], [5.481, 11.156, -16.049], [3.556, 6.825, -15.93], [1.655, 5.096, -15.682], [7.849, 3.732, -15.626], [1.161, 7.847, -15.188], [1.805, 2.308, -14.967], [5.955, 7.18, -14.825], [3.63, 9.294, -14.771], [4.199, 4.798, -14.366], [5.668, 2.438, -14.402], [0.598, 10.437, -14.4], [2.92, 12.059, -14.186], [6.145, 9.655, -14.148], [0.617, 4.003, -13.415], [6.821, 4.741, -13.191], [2.118, 6.064, -12.919], [7.479, 10.731, -12.35], [1.868, 2.19, -12.192], [3.364, 8.372, -12.159], [4.686, 5.883, -12.108], [6.163, 8.079, -12.043], [6.547, 1.073, -11.998], [3.808, 0.307, -11.731], [8.418, 6.361, -11.755], [0.198, 10.925, -9.985], [6.699, 9.429, -9.99], [2.119, 3.081, -9.929], [6.478, 2.909, -9.877], [4.36, 4.547, -9.822], [2.291, 9.314, -9.792], [8.615, 4.526, -9.588], [4.429, 10.875, -9.571], [6.519, 7.821, -7.746], [0.024, 12.303, -7.694], [2.191, 7.678, -7.676], [2.137, 1.595, -7.68], [4.404, 6.166, -7.668], [6.597, 1.509, -7.617], [8.667, 6.249, -7.57], [4.344, 0.135, -7.506], [2.185, 3.09, -5.463], [2.185, 9.27, -5.463], [6.555, 3.09, -5.463], [6.555, 9.27, -5.463], [0.0, 10.816, -5.463], [0.0, 4.635, -5.463], [4.37, 10.816, -5.463], [4.37, 4.635, -5.463], [4.37, 6.18, -3.278], [4.37, 0.0, -3.278], [0.0, 6.18, -3.278], [0.0, 0.0, -3.278], [2.185, 1.545, -3.278], [2.185, 7.725, -3.278], [6.555, 1.545, -3.278], [6.555, 7.725, -3.278], [6.555, 9.27, -1.092], [6.555, 3.09, -1.092], [2.185, 9.27, -1.092], [2.185, 3.09, -1.092], [4.37, 4.635, -1.092], [4.37, 10.816, -1.092], [0.0, 4.635, -1.092], [0.0, 10.816, -1.092], [0.0, 0.0, 1.092], [0.0, 6.18, 1.092], [4.37, 0.0, 1.092], [4.37, 6.18, 1.092], [6.555, 7.725, 1.092], [6.555, 1.545, 1.092], [2.185, 7.725, 1.092], [2.185, 1.545, 1.092], [2.185, 3.09, 3.278], [2.185, 9.27, 3.278], [6.555, 3.09, 3.278], [6.555, 9.27, 3.278], [0.0, 10.816, 3.278], [0.0, 4.635, 3.278], [4.37, 10.816, 3.278], [4.37, 4.635, 3.278], [4.37, 6.18, 5.463], [4.37, 0.0, 5.463], [0.0, 6.18, 5.463], [0.0, 0.0, 5.463], [2.185, 1.545, 5.463], [2.185, 7.725, 5.463], [6.555, 1.545, 5.463], [6.555, 7.725, 5.463], [2.259, 9.397, 7.541], [6.584, 3.165, 7.525], [2.089, 3.129, 7.586], [4.335, 4.581, 7.614], [0.021, 10.825, 7.636], [6.569, 9.327, 7.624], [8.709, 4.757, 7.783], [4.412, 10.938, 7.806], [8.581, -0.09, 9.844], [4.37, 6.259, 9.643], [2.171, 7.789, 9.667], [6.332, 1.545, 9.609], [6.577, 7.757, 9.874], [2.035, 1.593, 9.808], [4.127, 12.279, 10.282], [0.286, 5.978, 10.304], [5.528, 9.863, 11.299], [1.156, 3.785, 11.267], [6.72, 12.12, 11.726], [6.996, 3.471, 11.618], [3.865, 4.272, 11.726], [2.467, 9.36, 11.845], [4.036, 7.046, 12.042], [0.244, 1.274, 12.245], [2.16, 11.922, 11.954], [7.734, 6.966, 12.281], [-0.056, 10.584, 12.297], [4.603, 12.005, 13.149], [1.398, 5.782, 13.166], [0.751, 8.391, 13.571], [4.627, 9.135, 13.569], [6.633, 1.617, 13.652], [5.731, 6.492, 14.211], [4.465, 2.01, 14.816], [7.087, 9.202, 14.318], [2.119, 0.885, 14.185], [0.219, 3.162, 14.528], [3.731, 4.431, 14.438], [2.403, 10.342, 14.49], [3.043, 7.431, 14.774], [8.085, 5.703, 14.735], [6.308, 11.552, 15.127], [6.379, 3.912, 15.69], [-0.027, 10.861, 15.998], [1.512, 5.329, 16.13], [0.59, 8.098, 16.113], [3.833, 12.144, 16.177], [7.679, 1.136, 16.179], [4.794, 9.37, 16.151], [2.492, 2.642, 16.305], [5.503, 6.843, 16.681], [2.246, 10.094, 17.612], [7.08, 8.744, 17.73], [3.132, 7.387, 17.63], [1.276, 0.433, 17.639], [6.187, 11.492, 17.729], [0.117, 3.271, 17.663], [5.119, 1.971, 17.446], [7.817, 5.979, 17.452], [4.138, 4.728, 17.464], [8.62, 10.78, 19.226], [4.661, 9.476, 19.208], [0.71, 8.075, 19.133], [7.626, 1.2, 19.159], [3.631, 12.134, 19.148], [6.513, 3.956, 19.015], [2.553, 2.544, 19.132], [5.606, 6.668, 19.273], [1.596, 5.323, 19.075], [6.225, 11.54, 20.62], [2.346, 10.173, 20.838], [7.07, 8.76, 20.729], [5.052, 1.88, 20.308], [1.186, 0.413, 20.78], [4.036, 4.641, 20.535], [0.213, 3.261, 20.709], [3.109, 7.401, 20.501], [8.005, 6.025, 20.709]]}, "structure_relaxed_in_r2scan": {"lattice_angstrom": [[8.74, 0.0, 0.0], [0.0, 12.361, 0.0], [-3.551, 5.242, 40.739]], "species": ["Au", "Au", "Au", "Au", "Au", "Au", "Au", "Au", "Sb", "Al", "Au", "Al", "Al", "Al", "Au", "Au", "Au", "Au", "Au", "Al", "Au", "Al", "Au", "Au", "Au", "Au", "Au", "Au", "Au", "Sb", "Sb", "Au", "Al", "Al", "Au", "Au", "Au", "Au", "Sb", "Al", "Au", "Sb", "Sb", "Sb", "Sb", "Al", "Al", "Al", "Sb", "Al", "Sb", "Sb", "Sb", "Al", "Sb", "Sb", "Al", "Sb", "Al", "Al", "Al", "Al", "Al", "Al", "Sb", "Sb", "Sb", "Sb", "Al", "Al", "Al", "Al", "Sb", "Sb", "Sb", "Sb", "Al", "Al", "Al", "Al", "Sb", "Sb", "Sb", "Sb", "Al", "Al", "Al", "Al", "Sb", "Sb", "Sb", "Sb", "Al", "Al", "Al", "Al", "Sb", "Sb", "Sb", "Sb", "Al", "Al", "Al", "Al", "Sb", "Sb", "Sb", "Sb", "Al", "Al", "Al", "Sb", "Sb", "Al", "Sb", "Sb", "Au", "Al", "Sb", "Sb", "Sb", "Sb", "Au", "Al", "Au", "Au", "Al", "Sb", "Sb", "Au", "Au", "Au", "Al", "Au", "Au", "Au", "Au", "Al", "Al", "Au", "Au", "Al", "Au", "Au", "Au", "Au", "Au", "Au", "Al", "Al", "Au", "Au", "Au", "Au", "Au", "Au", "Au", "Au", "Al", "Au", "Au", "Au", "Au", "Au", "Au", "Au", "Au", "Au", "Au", "Au", "Au", "Au", "Au", "Au", "Au", "Au", "Au", "Au", "Au", "Au", "Au", "Au", "Au", "Au", "Au", "Au"], "cartesian_positions_angstrom": [[1.241, 11.09, -18.932], [6.262, 9.65, -18.768], [4.33, 2.994, -18.631], [5.306, 0.163, -18.668], [7.287, 7.024, -18.579], [0.224, 1.614, -18.576], [3.157, 5.738, -18.243], [0.086, 4.644, -18.128], [1.157, 8.313, -18.166], [6.784, 3.1, -17.962], [3.887, 8.714, -17.597], [7.759, 11.361, -17.581], [2.106, 3.04, -17.402], [3.299, 11.254, -17.446], [5.597, 5.284, -16.955], [3.876, 1.235, -16.46], [7.164, 1.12, -16.323], [1.11, -0.033, -16.382], [7.567, 9.066, -16.312], [8.011, 6.343, -16.172], [5.495, 11.178, -16.047], [3.524, 6.846, -15.88], [1.663, 5.076, -15.699], [7.816, 3.759, -15.603], [1.169, 7.835, -15.19], [1.798, 2.32, -14.957], [5.939, 7.188, -14.855], [3.636, 9.338, -14.79], [4.222, 4.799, -14.402], [5.664, 2.426, -14.402], [0.591, 10.439, -14.432], [2.943, 12.07, -14.205], [6.147, 9.659, -14.154], [0.597, 3.992, -13.393], [6.828, 4.813, -13.181], [2.123, 6.026, -12.944], [7.474, 10.678, -12.332], [1.818, 2.154, -12.173], [3.359, 8.359, -12.211], [4.651, 5.878, -12.136], [6.151, 8.024, -12.026], [6.544, 1.059, -12.007], [3.794, 0.318, -11.733], [8.465, 6.388, -11.741], [0.201, 10.923, -9.973], [6.695, 9.418, -9.994], [2.144, 3.073, -9.933], [6.48, 2.904, -9.912], [4.37, 4.551, -9.836], [2.283, 9.3, -9.824], [8.623, 4.516, -9.614], [4.42, 10.863, -9.607], [6.532, 7.816, -7.746], [0.017, 12.307, -7.69], [2.202, 7.683, -7.683], [2.137, 1.59, -7.671], [4.412, 6.162, -7.672], [6.59, 1.521, -7.625], [8.685, 6.238, -7.581], [4.346, 0.12, -7.528], [2.185, 3.09, -5.463], [2.185, 9.27, -5.463], [6.555, 3.09, -5.463], [6.555, 9.27, -5.463], [0.0, 10.816, -5.463], [0.0, 4.635, -5.463], [4.37, 10.816, -5.463], [4.37, 4.635, -5.463], [4.37, 6.18, -3.278], [4.37, 0.0, -3.278], [0.0, 6.18, -3.278], [0.0, 0.0, -3.278], [2.185, 1.545, -3.278], [2.185, 7.725, -3.278], [6.555, 1.545, -3.278], [6.555, 7.725, -3.278], [6.555, 9.27, -1.092], [6.555, 3.09, -1.092], [2.185, 9.27, -1.092], [2.185, 3.09, -1.092], [4.37, 4.635, -1.092], [4.37, 10.816, -1.092], [0.0, 4.635, -1.092], [0.0, 10.816, -1.092], [0.0, 0.0, 1.092], [0.0, 6.18, 1.092], [4.37, 0.0, 1.092], [4.37, 6.18, 1.092], [6.555, 7.725, 1.092], [6.555, 1.545, 1.092], [2.185, 7.725, 1.092], [2.185, 1.545, 1.092], [2.185, 3.09, 3.278], [2.185, 9.27, 3.278], [6.555, 3.09, 3.278], [6.555, 9.27, 3.278], [0.0, 10.816, 3.278], [0.0, 4.635, 3.278], [4.37, 10.816, 3.278], [4.37, 4.635, 3.278], [4.37, 6.18, 5.463], [4.37, 0.0, 5.463], [0.0, 6.18, 5.463], [0.0, 0.0, 5.463], [2.185, 1.545, 5.463], [2.185, 7.725, 5.463], [6.555, 1.545, 5.463], [6.555, 7.725, 5.463], [2.258, 9.391, 7.558], [6.578, 3.134, 7.558], [2.088, 3.115, 7.615], [4.336, 4.579, 7.61], [0.034, 10.838, 7.65], [6.584, 9.334, 7.622], [8.696, 4.748, 7.78], [4.413, 10.931, 7.8], [8.527, -0.061, 9.84], [4.355, 6.248, 9.666], [2.154, 7.774, 9.658], [6.282, 1.585, 9.694], [6.542, 7.785, 9.882], [2.043, 1.591, 9.859], [4.104, 12.231, 10.305], [0.281, 5.96, 10.289], [5.442, 9.883, 11.251], [1.177, 3.818, 11.306], [6.726, 12.098, 11.736], [7.07, 3.529, 11.653], [3.868, 4.261, 11.734], [2.457, 9.367, 11.814], [4.002, 7.046, 12.08], [0.249, 1.282, 12.243], [2.166, 11.925, 11.996], [7.74, 6.987, 12.252], [-0.048, 10.585, 12.324], [4.622, 11.995, 13.191], [1.397, 5.816, 13.194], [0.782, 8.389, 13.559], [4.661, 9.166, 13.563], [6.662, 1.628, 13.682], [5.738, 6.416, 14.165], [4.463, 1.952, 14.799], [7.106, 9.163, 14.331], [2.122, 0.91, 14.19], [0.215, 3.201, 14.549], [3.694, 4.368, 14.447], [2.404, 10.304, 14.499], [3.114, 7.404, 14.784], [8.1, 5.78, 14.756], [6.323, 11.525, 15.101], [6.341, 3.935, 15.653], [-0.021, 10.859, 15.998], [1.524, 5.302, 16.141], [0.595, 8.103, 16.088], [3.816, 12.108, 16.189], [7.701, 1.114, 16.219], [4.813, 9.377, 16.154], [2.492, 2.604, 16.346], [5.476, 6.84, 16.621], [2.247, 10.079, 17.605], [7.07, 8.751, 17.746], [3.126, 7.394, 17.596], [1.272, 0.41, 17.682], [6.192, 11.507, 17.721], [0.096, 3.27, 17.658], [5.152, 1.96, 17.385], [7.809, 6.004, 17.418], [4.134, 4.722, 17.465], [8.623, 10.758, 19.207], [4.671, 9.477, 19.197], [0.721, 8.069, 19.083], [7.641, 1.214, 19.18], [3.63, 12.123, 19.132], [6.501, 3.972, 18.965], [2.522, 2.552, 19.132], [5.61, 6.692, 19.227], [1.579, 5.312, 19.027], [6.239, 11.556, 20.583], [2.365, 10.153, 20.793], [7.09, 8.77, 20.701], [5.038, 1.903, 20.223], [1.196, 0.391, 20.747], [4.016, 4.659, 20.483], [0.209, 3.285, 20.715], [3.107, 7.385, 20.446], [8.028, 6.048, 20.639]]}}, {"contact_face": "(100)", "contact_strains_percent": [0.5, -5.2], "area_angstrom2": 81.0, "formula": "Al38Au68Sb32", "electron_barrier_eV": 1.14, "hole_barrier_eV": 0.43, "interface_energy_J_per_m2": -0.07, "depth_of_the_deepest_atom_whose_bonding_differs_from_the_bulks_angstrom": 4.4, "k_mesh": [4, 2, 1], "largest_force_eV_per_angstrom": 0.074, "relaxation_settled": true, "thickest_mixed_layer_angstrom": 5.3, "contact_atoms": 68, "contact_atoms_over_3.6_angstrom_from_the_semiconductors": 11, "structure_from_the_learned_potential": {"lattice_angstrom": [[0.0, 6.18, 0.0], [-13.11, 0.0, 0.0], [-6.037, 1.953, 38.904]], "species": ["Al", "Al", "Al", "Au", "Au", "Au", "Au", "Au", "Au", "Au", "Au", "Au", "Au", "Al", "Au", "Sb", "Sb", "Au", "Au", "Au", "Au", "Au", "Au", "Au", "Au", "Sb", "Al", "Al", "Al", "Sb", "Sb", "Al", "Sb", "Sb", "Sb", "Al", "Al", "Al", "Al", "Al", "Sb", "Sb", "Sb", "Al", "Al", "Al", "Sb", "Sb", "Sb", "Al", "Al", "Al", "Sb", "Sb", "Sb", "Al", "Al", "Al", "Sb", "Sb", "Sb", "Al", "Al", "Al", "Sb", "Sb", "Sb", "Al", "Al", "Al", "Sb", "Sb", "Sb", "Al", "Al", "Sb", "Al", "Sb", "Sb", "Sb", "Sb", "Au", "Au", "Sb", "Au", "Au", "Au", "Au", "Au", "Au", "Al", "Al", "Al", "Al", "Au", "Au", "Au", "Au", "Au", "Au", "Au", "Au", "Au", "Au", "Au", "Al", "Al", "Al", "Au", "Au", "Au", "Au", "Au", "Au", "Au", "Au", "Au", "Au", "Au", "Au", "Au", "Au", "Au", "Au", "Au", "Au", "Au", "Au", "Au", "Au", "Au", "Au", "Au", "Au", "Au", "Au", "Au", "Au"], "cartesian_positions_angstrom": [[-3.25, 4.535, -16.028], [-8.437, 1.974, -16.086], [-12.283, 3.14, -15.938], [-9.859, 4.532, -15.846], [-4.62, 0.636, -15.552], [-5.797, 3.201, -15.47], [-7.294, 5.83, -15.547], [-12.444, 5.803, -15.336], [-1.921, 0.556, -14.822], [-1.412, 3.55, -14.491], [-9.59, 0.779, -14.097], [-8.263, 3.251, -13.857], [-12.194, 1.942, -13.684], [-3.703, 2.137, -13.718], [-3.923, 4.685, -13.563], [-10.821, 4.272, -13.316], [-6.544, 5.438, -12.968], [-0.284, 5.718, -12.726], [-5.988, 2.598, -12.486], [-1.652, 1.906, -12.123], [-4.238, 0.675, -11.52], [-10.823, 0.173, -11.402], [-8.163, 1.136, -11.39], [-2.297, 4.715, -11.136], [-12.34, 2.389, -10.731], [-12.905, 4.915, -10.102], [-6.845, 2.977, -10.102], [-9.959, 2.401, -10.061], [-2.989, 2.456, -10.087], [-8.824, 4.896, -9.891], [-4.656, 4.701, -9.758], [-13.075, 6.206, -7.681], [-6.572, 1.626, -7.706], [-2.19, 1.54, -7.686], [-10.876, 1.572, -7.628], [-4.403, 0.042, -7.578], [-8.718, 0.017, -7.575], [-10.925, 3.09, -5.463], [-6.555, 3.09, -5.463], [-2.185, 3.09, -5.463], [-13.11, 4.635, -5.463], [-8.74, 4.635, -5.463], [-4.37, 4.635, -5.463], [-8.74, 0.0, -3.278], [-4.37, 0.0, -3.278], [-13.11, 0.0, -3.278], [-10.925, 1.545, -3.278], [-6.555, 1.545, -3.278], [-2.185, 1.545, -3.278], [-6.555, 3.09, -1.092], [-2.185, 3.09, -1.092], [-10.925, 3.09, -1.092], [-8.74, 4.635, -1.092], [-4.37, 4.635, -1.092], [0.0, 4.635, -1.092], [-4.37, 0.0, 1.092], [-13.11, 0.0, 1.092], [-8.74, 0.0, 1.092], [-6.555, 1.545, 1.092], [-2.185, 1.545, 1.092], [-10.925, 1.545, 1.092], [-2.185, 3.09, 3.278], [-10.925, 3.09, 3.278], [-6.555, 3.09, 3.278], [-4.37, 4.635, 3.278], [0.0, 4.635, 3.278], [-8.74, 4.635, 3.278], [-13.11, 0.0, 5.463], [-8.74, 0.0, 5.463], [-4.37, 0.0, 5.463], [-2.185, 1.545, 5.463], [-10.925, 1.545, 5.463], [-6.555, 1.545, 5.463], [-2.162, 3.159, 7.581], [-10.9, 3.087, 7.596], [-13.059, 4.633, 7.634], [-6.637, 3.114, 7.651], [-4.428, 4.686, 7.688], [-8.778, 4.704, 7.725], [-10.908, 1.509, 9.786], [-2.101, 1.538, 9.786], [-2.436, 4.794, 9.871], [-4.67, 0.231, 9.955], [-6.918, 1.702, 10.02], [-8.938, 5.906, 10.209], [-12.731, 5.517, 10.164], [-6.578, 4.509, 10.616], [-4.221, 2.916, 11.041], [-10.964, 3.679, 11.509], [-13.081, 1.746, 11.526], [-0.986, 4.027, 11.769], [-8.646, 4.129, 12.138], [-4.706, 0.816, 12.574], [-12.055, 5.778, 12.76], [-6.492, 2.733, 12.776], [-7.916, 0.281, 12.948], [-3.208, 4.929, 12.848], [-2.3, 1.836, 12.988], [-10.4, 1.48, 13.28], [-5.617, 5.365, 14.323], [-0.705, 4.454, 14.242], [-11.024, 4.087, 14.364], [-13.01, 1.398, 14.465], [-8.215, 3.873, 14.636], [-4.286, 2.762, 14.606], [-6.676, 1.511, 15.04], [-9.43, 0.073, 15.096], [-2.574, 0.15, 14.921], [-0.723, 5.844, 16.744], [-12.542, 3.343, 16.679], [-11.261, 0.87, 16.731], [-3.34, 4.553, 16.646], [-1.997, 2.159, 16.467], [-7.289, 5.785, 16.774], [-6.016, 3.323, 16.802], [-4.625, 0.821, 16.691], [-9.934, 4.51, 16.936], [-8.656, 2.018, 16.771], [-1.383, 3.909, 18.817], [-0.035, 1.468, 18.895], [-11.893, 5.14, 18.96], [-3.98, 2.692, 18.839], [-2.695, 0.211, 18.872], [-7.909, 3.928, 19.032], [-6.633, 1.442, 19.032], [-5.327, 5.14, 18.905], [-10.541, 2.67, 19.042], [-9.228, 0.21, 19.052], [-2.008, 2.085, 20.99], [-0.748, 5.771, 21.077], [-12.491, 3.326, 21.153], [-4.659, 0.813, 20.972], [-3.387, 4.446, 21.147], [-8.492, 2.107, 21.226], [-7.251, 5.743, 21.413], [-5.942, 3.276, 21.3], [-11.261, 0.798, 21.169], [-9.862, 4.534, 21.243]]}, "structure_relaxed_in_r2scan": {"lattice_angstrom": [[0.0, 6.18, 0.0], [-13.11, 0.0, 0.0], [-6.064, 1.915, 38.859]], "species": ["Al", "Al", "Al", "Au", "Au", "Au", "Au", "Au", "Au", "Au", "Au", "Au", "Au", "Al", "Au", "Sb", "Sb", "Au", "Au", "Au", "Au", "Au", "Au", "Au", "Au", "Sb", "Al", "Al", "Al", "Sb", "Sb", "Al", "Sb", "Sb", "Sb", "Al", "Al", "Al", "Al", "Al", "Sb", "Sb", "Sb", "Al", "Al", "Al", "Sb", "Sb", "Sb", "Al", "Al", "Al", "Sb", "Sb", "Sb", "Al", "Al", "Al", "Sb", "Sb", "Sb", "Al", "Al", "Al", "Sb", "Sb", "Sb", "Al", "Al", "Al", "Sb", "Sb", "Sb", "Al", "Al", "Sb", "Al", "Sb", "Sb", "Sb", "Sb", "Au", "Au", "Sb", "Au", "Au", "Au", "Au", "Au", "Au", "Al", "Al", "Al", "Al", "Au", "Au", "Au", "Au", "Au", "Au", "Au", "Au", "Au", "Au", "Au", "Al", "Al", "Al", "Au", "Au", "Au", "Au", "Au", "Au", "Au", "Au", "Au", "Au", "Au", "Au", "Au", "Au", "Au", "Au", "Au", "Au", "Au", "Au", "Au", "Au", "Au", "Au", "Au", "Au", "Au", "Au", "Au", "Au"], "cartesian_positions_angstrom": [[-3.276, 4.526, -15.996], [-8.432, 1.983, -16.077], [-12.262, 3.244, -15.962], [-9.826, 4.515, -15.828], [-4.56, 0.633, -15.544], [-5.802, 3.154, -15.427], [-7.237, 5.817, -15.599], [-12.366, 5.857, -15.335], [-1.891, 0.447, -14.754], [-1.466, 3.537, -14.498], [-9.585, 0.688, -14.13], [-8.279, 3.13, -13.809], [-12.201, 1.994, -13.773], [-3.718, 2.133, -13.691], [-4.043, 4.675, -13.536], [-10.774, 4.277, -13.244], [-6.696, 5.36, -12.995], [-0.173, 5.771, -12.675], [-5.958, 2.547, -12.435], [-1.68, 1.87, -12.138], [-4.299, 0.615, -11.508], [-10.822, 0.243, -11.366], [-8.268, 1.322, -11.397], [-2.276, 4.691, -11.24], [-12.362, 2.471, -10.882], [-12.938, 4.903, -10.078], [-6.845, 3.016, -10.074], [-10.063, 2.495, -10.021], [-3.017, 2.428, -10.136], [-8.828, 4.916, -9.899], [-4.606, 4.658, -9.752], [-13.088, 6.207, -7.67], [-6.563, 1.624, -7.705], [-2.189, 1.557, -7.715], [-10.876, 1.552, -7.603], [-4.381, 0.035, -7.583], [-8.712, 0.023, -7.575], [-10.925, 3.09, -5.463], [-6.555, 3.09, -5.463], [-2.185, 3.09, -5.463], [-13.11, 4.635, -5.463], [-8.74, 4.635, -5.463], [-4.37, 4.635, -5.463], [-8.74, 0.0, -3.278], [-4.37, 0.0, -3.278], [-13.11, 0.0, -3.278], [-10.925, 1.545, -3.278], [-6.555, 1.545, -3.278], [-2.185, 1.545, -3.278], [-6.555, 3.09, -1.092], [-2.185, 3.09, -1.092], [-10.925, 3.09, -1.092], [-8.74, 4.635, -1.092], [-4.37, 4.635, -1.092], [0.0, 4.635, -1.092], [-4.37, 0.0, 1.092], [-13.11, 0.0, 1.092], [-8.74, 0.0, 1.092], [-6.555, 1.545, 1.092], [-2.185, 1.545, 1.092], [-10.925, 1.545, 1.092], [-2.185, 3.09, 3.278], [-10.925, 3.09, 3.278], [-6.555, 3.09, 3.278], [-4.37, 4.635, 3.278], [0.0, 4.635, 3.278], [-8.74, 4.635, 3.278], [-13.11, 0.0, 5.463], [-8.74, 0.0, 5.463], [-4.37, 0.0, 5.463], [-2.185, 1.545, 5.463], [-10.925, 1.545, 5.463], [-6.555, 1.545, 5.463], [-2.136, 3.156, 7.615], [-10.905, 3.068, 7.625], [-13.052, 4.632, 7.635], [-6.603, 3.134, 7.647], [-4.397, 4.66, 7.644], [-8.769, 4.688, 7.717], [-10.905, 1.466, 9.796], [-2.122, 1.55, 9.816], [-2.559, 4.944, 9.964], [-4.81, 0.324, 9.718], [-6.979, 1.861, 10.091], [-8.901, 5.876, 10.193], [-12.783, 5.498, 10.175], [-6.499, 4.694, 10.885], [-4.233, 2.99, 11.024], [-10.947, 3.674, 11.506], [-13.066, 1.756, 11.54], [-1.055, 3.989, 11.756], [-8.709, 4.289, 12.3], [-4.886, 0.698, 12.324], [-12.1, 5.73, 12.72], [-6.411, 2.772, 12.825], [-8.001, 0.469, 12.858], [-3.214, 4.918, 12.88], [-2.475, 1.652, 12.851], [-10.539, 1.437, 13.364], [-5.73, 5.333, 14.182], [-0.668, 4.418, 14.24], [-10.979, 4.123, 14.372], [-13.153, 1.434, 14.418], [-8.239, 3.688, 14.706], [-4.225, 2.911, 14.646], [-6.652, 1.472, 15.016], [-9.295, 0.017, 15.059], [-2.512, 0.142, 14.905], [-0.649, 5.839, 16.726], [-12.506, 3.303, 16.664], [-11.222, 0.838, 16.621], [-3.267, 4.578, 16.685], [-1.98, 2.149, 16.47], [-7.208, 5.712, 16.724], [-6.01, 3.231, 16.833], [-4.578, 0.8, 16.536], [-9.893, 4.497, 16.954], [-8.638, 1.92, 16.874], [-1.379, 3.887, 18.792], [-0.002, 1.453, 18.858], [-11.892, 5.118, 18.926], [-3.976, 2.678, 18.818], [-2.677, 0.224, 18.82], [-7.877, 3.921, 19.053], [-6.643, 1.404, 19.038], [-5.294, 5.147, 18.84], [-10.534, 2.649, 19.022], [-9.222, 0.184, 19.091], [-2.016, 2.063, 20.94], [-0.762, 5.734, 21.006], [-12.486, 3.303, 21.117], [-4.657, 0.818, 20.927], [-3.391, 4.439, 21.11], [-8.49, 2.098, 21.237], [-7.272, 5.74, 21.42], [-5.936, 3.292, 21.226], [-11.274, 0.756, 21.143], [-9.869, 4.515, 21.201]]}}], "notes_on_the_results": {"notes": ["in all of its cells the two crystals have mixed, so the interface isn't abrupt: the barrier there is that of the mixed layer found, and not of the contact's own crystal and face, and the interface energy includes the heat of that reaction, as far as this thin cell and short search let it go", "the search could add or remove atoms at the chemical potentials given, as if from a reservoir, and the interface energy includes what that gained; had the two crystals been their only source, with pure elements left over, the same cells would give 0.11 J/m², or less if those elements reacted in turn"]}, "run_times": ["structure search with the learned potential PET-MAD, 8 runs (83 to 195 atoms): 540 to 1,149 s each on 16 vCPUs (AMD EPYC).", "r²SCAN relaxation in our DFT code, 3 runs (83 to 138 atoms): 62 to 234 s each on 16 vCPUs (AMD EPYC, Intel Xeon).", "r²SCAN single point in our DFT code (95 atoms): 314 s on 16 vCPUs (AMD EPYC).", "r²SCAN single point in our DFT code, 2 runs (83 to 138 atoms): 132 to 214 s each on 16 vCPUs (AMD EPYC, Intel Xeon).", "r²SCAN relaxation in our DFT code (186 atoms): 154 s on 60 vCPUs (AMD EPYC).", "r²SCAN single point in our DFT code (186 atoms): 195 s on 60 vCPUs (AMD EPYC)."]}